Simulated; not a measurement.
{"formula": "ScCr2VO6", "space_group": "R3", "property": "effective masses", "method": {"name": "r²SCAN+U without spin–orbit coupling or phonons, as the bare bands' conductivity masses, averaged over each edge's carriers at 300 K", "program": "The DFT code and BoltzTraP2 26.3.1"}, "notes": ["A carrier's mass is the harmonic mean over directions.", "The distance to the next band is the least at one k-point, among the states within 0.1 eV of the edge.", "A density-of-states mass is that of one band with both spins which would hold as many carriers.", "The moments are held in their order, which a real crystal may have lost at 300 K. Another order, even of nearly the same energy, can halve or double a heavy mass.", "These masses can depend strongly on the U, and with the same U two codes differed by a quarter in one of our tests. Real carriers in such a crystal may hop as small polarons, which are left out.", "Coordinates of k are in the reciprocal axes of the conventional cell.", "The remaining notes are on the crystal's structure and ground state.", "In our tests on oxides, the gap in r²SCAN with a U missed measured ones by 0.5 eV on average, and was about as often too wide as too narrow.", "r²SCAN+U can choose the wrong magnetic order, or give one to a crystal that really has none."], "caution": "Some of these results are doubtful; see the notes after them.", "structure": {"cell": {"a": 5.085, "c": 13.76}, "sites": [["Sc", "3a", 0, 0, 0], ["Cr", "3a", 0, 0, 0.2044], ["Cr", "3a", 0, 0, 0.7087], ["V", "3a", 0, 0, 0.5074], ["O", "9b", 0.031, 0.353, 0.7785], ["O", "9b", 0.0475, 0.6888, 0.2761]], "relaxed_in": "r²SCAN+U (U = 1 eV on Cr and 1 eV on V)", "starting_structure": "a calculated one from the Alexandria database"}, "values": {"electron_mass_mₑ": 9.1, "electron_masses_by_direction_mₑ": {"in the ab plane": 6.8, "along c": 27}, "electron_density_of_states_mass_mₑ": 14, "effective_density_of_conduction_states_at_300_K_per_cm3": 1.2e+21, "conduction_bottom_at": "near k = (0.29, 0.29, 0.36)", "distance_to_the_next_conduction_band_of_its_spin_eV": 0.62, "distance_to_the_conduction_bottom_of_the_other_spin_eV": 0.6, "hole_mass_mₑ": 11, "hole_masses_by_direction_mₑ": {"in the ab plane": 9.3, "along c": 15}, "hole_density_of_states_mass_mₑ": 13, "effective_density_of_valence_states_at_300_K_per_cm3": 1.2e+21, "valence_top_at": "near k = (0.33, 0.25, 0.81)", "distance_to_the_next_valence_band_of_its_spin_eV": 0.0, "distance_to_the_valence_top_of_the_other_spin_eV": 1.01}, "ground_state": {"method": "r²SCAN+U", "program": "dft", "energy_above_hull_meV_per_atom": 32, "magnetic_order": "ferrimagnetic"}, "notes_on_the_results": {"notes": ["The conduction band comes within 0.02 eV of its bottom at a point near k = (0.33, 0.25, 0.81) too.", "The gap of these bands, 1.58 eV, is well under HSE06's, 3.11, but HSE06 can overstate the gaps of such compounds, so either may be the nearer."], "on_the_method": {"known_error": "We have no test on magnets or on bands as narrow as its electrons' and holes', whose masses depend strongly on the functional and the U, and whose real carriers often hop as small polarons."}}, "run_times": {"this_property": ["r²SCAN+U single point with band energies, 5 runs (10 atoms, 8×8×8 k-mesh, spin-polarised): from 14 s (bands at 2 k-points) to 32 s (bands at 296 k-points) on 16 vCPUs (AMD EPYC), summing to 2.0 min.", "BoltzTraP2, band interpolation and Boltzmann transport (10 atoms, 3 bands, 354 irreducible k-points): 4 s on 4 vCPUs (AMD EPYC).", "Together these used 33 vCPU-minutes."]}}